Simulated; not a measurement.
{"formula": "CoGeO3", "space_group": "C2/c", "property": "electronic permittivity and Born charges", "method": {"name": "HSE06 perturbation theory, with the ions held, on the structure from r²SCAN+U (U = 2.3 eV on Co), in its magnetic order", "program": "dft", "known_error": "In our tests of HSE06 on 15 magnetic insulators, beside four in which it gave no value or didn't finish, the electronic permittivity was typically 6% from the measured one, and no crystal's mean error was much over 10%, except in two compounds of Eu, whose values were 20 and 51% too high."}, "notes": ["The indices and the reflectance, at normal incidence, hold well below the gap and above the vibrations, and the polarisability is by Clausius and Mossotti's relation. A single permittivity is a mean over directions, and the single index and the reflectance follow from the mean electronic permittivity. The principal indices are listed lowest first, and the birefringence is their spread.", "Tensors have x along a and y in the plane of a and b, and a Born tensor is that of the atom at its site's listed position, with a row for each direction of the field. An element's sites are numbered in the structure's order.", "The structure's stability wasn't tested in HSE06.", "The remaining notes are on the crystal's structure and ground state.", "A real form can lie above another if it is made at high pressure or temperature. DFT can also misrank two forms, as r²SCAN puts rutile above anatase, and hcp Co above bcc.", "In our tests on oxides, the gap in r²SCAN with a U missed measured ones by 0.5 eV on average, and was about as often too wide as too narrow.", "r²SCAN+U can choose the wrong magnetic order, or give one to a crystal that really has none."], "values": {"electronic_permittivity": 3.67, "refractive_index": 1.92, "principal_refractive_indices": [1.895, 1.903, 1.948], "birefringence": 0.053, "reflectance_below_the_gap": 0.099, "electronic_polarisability_Å3_per_formula_unit": 6.23, "electronic_permittivity_tensor": [[3.63, 0, 0.08], [0, 3.62, 0], [0.08, 0, 3.75]], "born_charges_e": [{"site": "Co1", "mean": 2.3, "tensor": [[2.27, 0, 0.07], [0, 2.52, 0], [0.07, 0, 2.11]]}, {"site": "Co2", "mean": 2.33, "tensor": [[2.36, 0, -0.02], [0, 2.04, 0], [0.06, 0, 2.58]]}, {"site": "Ge", "mean": 3.4, "tensor": [[3.42, 0.27, 0.13], [-0.19, 3.19, 0.16], [0.1, -0.1, 3.57]]}, {"site": "O1", "mean": -1.81, "tensor": [[-1.67, -0.48, -0.27], [-0.4, -1.87, -0.22], [-0.24, -0.09, -1.91]]}, {"site": "O2", "mean": -1.93, "tensor": [[-2.43, -0.03, -0.26], [0.1, -1.7, 0.07], [-0.25, 0, -1.67]]}, {"site": "O3", "mean": -1.96, "tensor": [[-1.64, -0.16, 0.37], [-0.16, -1.91, -0.52], [0.33, -0.53, -2.34]]}]}, "structure": {"cell": {"a": 9.638, "b": 9.051, "c": 5.184, "beta": 101.18}, "sites": [["Co", "4e", 0, 0.0923, 0.25], ["Co", "4e", 0, 0.731, 0.25], ["Ge", "8f", 0.1984, 0.4063, 0.2875], ["O", "8f", 0.1176, 0.2564, 0.1178], ["O", "8f", 0.1172, 0.0908, 0.635], ["O", "8f", 0.139, 0.4326, 0.5931]], "relaxed_in": "r²SCAN+U (U = 2.3 eV on Co)", "starting_structure": "a measured one from the Crystallography Open Database"}, "ground_state": {"method": "r²SCAN+U", "program": "dft", "energy_above_hull_meV_per_atom": 12, "magnetic_order": "antiferromagnetic"}, "notes_on_the_results": {"notes": ["The remaining notes are on the crystal's structure and ground state.", "Another structure of this formula, one built by analogy with a form of MnGeO₃, in space group R-3, lies 8 meV per atom below the crystal."]}, "run_times": {"this_property": ["HSE06 single point (40 atoms, 12 k-points, spin-polarised): 26 min on 16 vCPUs (AMD EPYC).", "HSE06 DFPT permittivity and Born charges with their ground state (40 atoms, 12 k-points, spin-polarised): 2.0 h on 32 vCPUs (AMD EPYC).", "Together these used 72 vCPU-hours."]}}